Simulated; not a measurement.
{"material": "ZrO2 with Gd on 6.25% of the cation sites and compensating vacancies on 1.56% of the O sites, as a (001) film at 0% biaxial strain", "series": ["Fluorite oxides with 2 Gd on cation sites and 1 anion vacancy, in a cell of 32 formula units, as a (001) film at 0% strain: the host changes", "ZrO2 with 2 X on cation sites and 1 anion vacancy, in a cell of 32 formula units, as a (001) film at 0% strain: the element X changes", "ZrO2 with 2n Gd on cation sites and n anion vacancies, in a cell of 32 formula units, as a (001) film at 0% strain: the number n changes", "ZrO2 with 2 Gd on cation sites and 1 anion vacancy, in a cell of 32 formula units, as a (001) film: the strain changes"], "method": "Plane-wave PAW DFT in our DFT code, with static nuclei, in a neutral periodic cell of 32 formula units, Zr30Gd2O63. Structures were searched with the learned potential PET-MAD, which also proposed the steps, and relaxed on r²SCAN+rVV10's forces at the k-point (¼, ¼, ¼). Values in r²SCAN, PBEsol and LDA are each relaxed again in that functional, on its own lattice, and HSE06's are single points on the r²SCAN+rVV10 structures. Energies, gaps and charges are taken on four k-points that include Γ, after a search for lower electronic states, which also tries spin in the main method, and in the others if the gap is narrow. A gap is between the last filled and the first empty level there, a defect's included. The smooth cutoff is centred at 570 eV, or 510 eV in HSE06. The film is a bulk cell with no surfaces, whose plane is held at this strain from the same composition's stress-free polar phase (positive is tensile). It can stretch and shear out of that plane. The polar phase's long axis is a, its polar and spacer layers alternate along b, and its polar axis is c. Space groups are those of the pure oxides. The starting state was tested for a plateau by relaxing its atoms further, towards 0.001 eV/Å, and then its cell if they moved, and any fall of over 0.5 meV per formula unit was kept. The reversed states and any minimum on a route weren't tested so. The cations are in one fixed quasi-random arrangement. The 4f shell of Gd is held in the core. Coordinations are Hoppe's effective ones, with their weighted bond lengths. The dopants' and vacancies' sites aren't searched again in the reversed state, so it can differ in energy. Uniform reversal is a climbing elastic band on which the rows of anions along c are held in step, as is the ions' net shift along a and b. The atoms are otherwise free. A barrier is its top over the starting state. That top wasn't tested for a second unstable direction, so a lower way may lie beside it. The polarisation is half the charge that a reversal moves along c, by Berry phases. Those phases, and the images' and the reversed state's energies, are at (¼, ¼, ¼). The steepest slope is the field along c at which the band's own path would run downhill throughout. Nothing is relaxed in a field, so it only estimates the intrinsic coercive field. Real films switch by nuclei and moving walls, at lower fields. The free path holds no atoms, and its barrier depends on the cell's size. It was searched with PET-MAD, on which its way between the saddles rests. The other methods have only the saddle that is highest in the main one.", "known_errors": ["The checks against measurements give mean differences, for r²SCAN+rVV10 unless another method is named. Our marks were set beforehand. A value's is in brackets, and changes between compositions or stresses have to be within 50% of their size, with 80% going the right way.", "The polarisation by the tetragonal route, against spontaneous ones inferred from Y-doped HfO2 films: 12% off on 3 values (mark 20%). This met our marks.", "That polarisation, against √3 times the remanent one of (111) HfO2 films with Ce, Y or Zr: 2.1 times as large on 5 values (mark 20%); the changes are 46% off; 2 of 2 go the right way. This missed our marks. A remanent value counts only the part of a film that is polar and switches.", "The steepest slope of a uniform reversal's energy against its polarisation, on the route where it's least, against the coercive fields along c of (111) HfO2 films with Ce, Y or Zr: 7.7 times as large on 5 values (mark 50%). This missed our marks. Films switch by nuclei and moving walls.", "Barriers have no measured values. Other dopants weren't checked, nor the effects of vacancies or strain.", "VASP's r²SCAN+rVV10 differs by 4% on 22 barriers (of 74 meV per formula unit on average).", "In undoped crystals, on 24 barriers (of 106 meV per formula unit on average), the differences from the RPA are 5% for r²SCAN+rVV10, 7% for r²SCAN, 5% for PBEsol, 9% for LDA and 12% for HSE06.", "The free path is searched twice, the second time harder, and the lower sound one is kept. ", "Our DFT code warns that the Berry phases' mesh is coarse, but 2×2×4 k-points changed 15 polarisations by 0.3% at most.", "Another quasi-random arrangement of the dopants changed 48 uniform barriers by 11% on average, and 37 meV per formula unit at most."], "starting_state": {"r²SCAN+rVV10": {"a_b_c_A": [5.277, 5.088, 5.126], "angles_deg": [89.5, 89.6, 90.0], "volume_per_cation_site_A3": 34.4, "by_element": {"Gd": {"coordination": 6.9, "bond_A": 2.325, "bader_charge_e": 2.21}, "Zr": {"coordination": 6.6, "bond_A": 2.143, "bader_charge_e": 2.69}, "O": {"coordination": 3.4, "bond_A": 2.148, "bader_charge_e": -1.35}}, "mean_anion_shifts_from_fluorite_A": {"tetragonal_along_a": 0.331, "polar_along_c": 0.26, "antipolar_along_c": 0.251}, "mean_stress_in_the_plane_GPa": 0.0}, "gap_eV": {"r²SCAN+rVV10": 3.95, "HSE06": 5.04}}, "uniform_reversal": {"by the tetragonal structure": {"motion": "The threefold oxygens go back through their fluorite sites, and the same layers end polar.", "barrier_meV_per_formula_unit": {"r²SCAN+rVV10": 28.3, "r²SCAN": 27.7, "PBEsol": 28.3, "HSE06": 27.2}, "polarisation_uC_per_cm2": {"r²SCAN+rVV10": 47.6, "r²SCAN": 46.0, "PBEsol": 48.6, "LDA": 49.5}, "steepest_slope_as_a_field_there_and_back_MV_per_cm": {"r²SCAN+rVV10": [5.8, 4.4], "r²SCAN": [5.9, 4.2], "PBEsol": [6.2, 4.9], "LDA": [7.0, 5.3]}, "reversed_state's_energy_meV_per_formula_unit": {"r²SCAN+rVV10": 16.4, "r²SCAN": 15.7, "PBEsol": 14.9, "LDA": 15.8}, "r²SCAN+rVV10": {"tetragonal_minimum": "yes", "anions'_mean_travel_against_the_cations_A": 0.521, "effective_charge_of_an_anion_over_that_travel_e": -1.99, "images": {"charge_switched_uC_per_cm2": [0.0, 6.2, 13.9, 24.3, 30.4, 38.4, 47.7, 57.9, 67.0, 76.0, 82.7, 89.2, 95.2], "energy_meV_per_formula_unit": [0.0, 4.3, 13.6, 19.9, 17.8, 10.7, 5.5, 12.4, 23.3, 28.1, 25.6, 16.4], "largest_force_left_eV_per_A": 0.08}}, "top": {"r²SCAN+rVV10": {"a_b_c_A": [5.277, 5.088, 5.13], "angles_deg": [90.9, 90.2, 90.0], "volume_per_cation_site_A3": 34.43, "by_element": {"Gd": {"coordination": 7.2, "bond_A": 2.326, "bader_charge_e": 2.22}, "Zr": {"coordination": 6.3, "bond_A": 2.135, "bader_charge_e": 2.69}, "O": {"coordination": 3.2, "bond_A": 2.143, "bader_charge_e": -1.35}}, "mean_anion_shifts_from_fluorite_A": {"tetragonal_along_a": 0.298, "polar_along_c": -0.149, "antipolar_along_c": -0.126}, "mean_stress_in_the_plane_GPa": -0.2}, "gap_eV": {"r²SCAN+rVV10": 4.2, "HSE06": 5.29}}}, "with the layers changing roles": {"motion": "The spacer layers turn polar as the polar ones turn into spacers. Halfway is the Pbcn structure, or the tetragonal one where the antipolar shift vanishes.", "barrier_meV_per_formula_unit": {"r²SCAN+rVV10": 22.8, "r²SCAN": 22.8, "PBEsol": 23.1, "HSE06": 22.5}, "polarisation_uC_per_cm2": {"r²SCAN+rVV10": 47.6, "r²SCAN": 45.4, "PBEsol": 47.7, "LDA": 49.4}, "steepest_slope_as_a_field_there_and_back_MV_per_cm": {"r²SCAN+rVV10": [5.2, 5.3], "r²SCAN": [5.4, 5.7], "PBEsol": [5.4, 5.4], "LDA": [5.7, 4.3]}, "reversed_state's_energy_meV_per_formula_unit": {"r²SCAN+rVV10": 6.4, "r²SCAN": 5.2, "PBEsol": 7.0, "LDA": 9.0}, "antipolar_shift_near_halfway_A": {"r²SCAN+rVV10": 0.01, "r²SCAN": 0.01, "PBEsol": 0.01, "LDA": 0.01}, "r²SCAN+rVV10": {"anions'_mean_travel_against_the_cations_A": 0.522, "effective_charge_of_an_anion_over_that_travel_e": -1.99, "images": {"charge_switched_uC_per_cm2": [0.0, 11.0, 25.6, 34.5, 42.3, 47.2, 49.5, 52.5, 56.6, 64.0, 72.2, 84.6, 95.1], "energy_meV_per_formula_unit": [0.0, 8.8, 19.1, 16.3, 12.1, 10.8, 10.9, 11.6, 14.1, 19.8, 22.8, 15.3, 6.4], "largest_force_left_eV_per_A": 0.07}}, "top": {"r²SCAN+rVV10": {"a_b_c_A": [5.277, 5.088, 5.121], "angles_deg": [90.2, 90.4, 90.0], "volume_per_cation_site_A3": 34.37, "by_element": {"Gd": {"coordination": 7.5, "bond_A": 2.344, "bader_charge_e": 2.22}, "Zr": {"coordination": 6.3, "bond_A": 2.136, "bader_charge_e": 2.69}, "O": {"coordination": 3.2, "bond_A": 2.144, "bader_charge_e": -1.35}}, "mean_anion_shifts_from_fluorite_A": {"tetragonal_along_a": 0.29, "polar_along_c": -0.128, "antipolar_along_c": 0.114}, "mean_stress_in_the_plane_GPa": -0.2}, "gap_eV": {"r²SCAN+rVV10": 4.33, "HSE06": 5.44}}}, "across the cation planes": {"motion": "The threefold oxygens go on through a plane of cations, by the Pbcm structure. That moves charge the opposite way to the other two routes.", "barrier_meV_per_formula_unit": {"r²SCAN+rVV10": 147.8, "r²SCAN": 160.6, "PBEsol": 150.8, "LDA": 148.0, "HSE06": 182.0}, "polarisation_uC_per_cm2": {"r²SCAN+rVV10": 67.8, "r²SCAN": 68.8, "PBEsol": 67.6, "LDA": 68.4}, "steepest_slope_as_a_field_there_and_back_MV_per_cm": {"r²SCAN+rVV10": [15.7, 14.2], "r²SCAN": [16.6, 15.1], "PBEsol": [16.4, 15.0], "LDA": [17.0, 15.2]}, "reversed_state's_energy_meV_per_formula_unit": {"r²SCAN+rVV10": 16.0, "r²SCAN": 15.6, "PBEsol": 14.2, "LDA": 14.7}, "r²SCAN+rVV10": {"anions'_mean_travel_against_the_cations_A": 0.738, "effective_charge_of_an_anion_over_that_travel_e": -2.01, "images": {"charge_switched_uC_per_cm2": [0.0, 7.9, 18.0, 31.9, 49.6, 69.3, 87.6, 104.1, 117.8, 127.9, 135.7], "energy_meV_per_formula_unit": [0.0, 7.5, 35.5, 81.7, 127.6, 147.6, 130.1, 88.3, 47.1, 22.7, 16.0], "largest_force_left_eV_per_A": 0.04}}, "top": {"r²SCAN+rVV10": {"a_b_c_A": [5.277, 5.088, 5.003], "volume_per_cation_site_A3": 33.58, "by_element": {"Gd": {"coordination": 7.0, "bond_A": 2.326, "bader_charge_e": 2.2}, "Zr": {"coordination": 6.1, "bond_A": 2.128, "bader_charge_e": 2.67}, "O": {"coordination": 3.1, "bond_A": 2.123, "bader_charge_e": -1.34}}, "mean_anion_shifts_from_fluorite_A": {"tetragonal_along_a": 0.373, "polar_along_c": 0.622, "antipolar_along_c": 0.621}, "mean_stress_in_the_plane_GPa": 0.6}, "gap_eV": {"r²SCAN+rVV10": 3.54, "HSE06": 4.63}}}}, "easiest_uniform_route": {"r²SCAN+rVV10": "with the layers changing roles", "r²SCAN": "with the layers changing roles", "PBEsol": "with the layers changing roles", "HSE06": "with the layers changing roles"}, "lowest_free_path_found": {"search": "PET-MAD relaxed 14 paths, towards 3 reversed states. The one that was kept, by its r²SCAN+rVV10 top, began as the route with the layers changing roles, taken as a moving front. It has 2 high summits in PET-MAD, of which r²SCAN+rVV10 refined 1.", "barrier_meV_per_formula_unit": {"r²SCAN+rVV10": 18.5, "r²SCAN": 18.5, "PBEsol": 19.0, "LDA": 16.1, "HSE06": 17.9}, "r²SCAN+rVV10": {"barrier_eV_per_cell": 0.59, "barrier_over_the_lowest_uniform_one": 0.81, "rows_of_oxygen_at_the_top": {"under a fifth of the way": 0, "on their way": 8, "over four fifths of the way": 8}}, "top": {"r²SCAN+rVV10": {"a_b_c_A": [5.277, 5.088, 5.123], "angles_deg": [90.2, 90.3, 90.0], "volume_per_cation_site_A3": 34.39, "by_element": {"Gd": {"coordination": 7.5, "bond_A": 2.352, "bader_charge_e": 2.22}, "Zr": {"coordination": 6.4, "bond_A": 2.137, "bader_charge_e": 2.69}, "O": {"coordination": 3.3, "bond_A": 2.146, "bader_charge_e": -1.35}}, "mean_anion_shifts_from_fluorite_A": {"tetragonal_along_a": 0.294, "polar_along_c": -0.139, "antipolar_along_c": 0.128}, "mean_stress_in_the_plane_GPa": 0.0}, "gap_eV": {"r²SCAN+rVV10": 4.35, "HSE06": 5.47}}}, "changes": {"from": "ZrO2 with Gd on 6.25% of the cation sites and compensating vacancies on 1.56% of the O sites, stress-free", "the barrier to uniform reversal by the tetragonal structure, in meV per formula unit": {"r²SCAN+rVV10": 0.5, "r²SCAN": 0.5, "PBEsol": 0.4, "HSE06": -0.2, "methods_agree_on_the_sign": "too close to tell"}, "the barrier to uniform reversal with the layers changing roles, in meV per formula unit": {"r²SCAN+rVV10": 2.6, "r²SCAN": 2.3, "PBEsol": 2.7, "HSE06": 2.1, "methods_agree_on_the_sign": "yes"}, "the barrier to uniform reversal across the cation planes, in meV per formula unit": {"r²SCAN+rVV10": 4.1, "r²SCAN": 4.7, "PBEsol": 4.2, "LDA": 4.0, "HSE06": 4.9, "methods_agree_on_the_sign": "yes"}, "the barrier on the lowest free path found, in meV per formula unit": {"r²SCAN+rVV10": 2.7, "r²SCAN": 2.5, "LDA": 2.2, "HSE06": 2.8, "methods_agree_on_the_sign": "yes"}, "the polarisation that reverses by the tetragonal structure, in μC/cm²": {"r²SCAN+rVV10": -0.1, "r²SCAN": -0.1, "PBEsol": 0.0, "LDA": -0.2, "methods_agree_on_the_sign": "too close to tell"}, "the polarisation that reverses across the cation planes, in μC/cm²": {"r²SCAN+rVV10": 0.2, "r²SCAN": 0.2, "PBEsol": 0.2, "LDA": 0.3, "methods_agree_on_the_sign": "too close to tell"}}, "r²SCAN+rVV10_structure_at_the_top_with_the_layers_changing_roles": {"cell_A": [[10.553, 0.0, 0.0], [0.0, 10.176, 0.0], [-0.078, -0.042, 10.242]], "fractional_positions": {"Gd": "0.9982 0.0122 0.0250; 0.2438 0.5030 0.2667", "Zr": "0.0110 0.9979 0.5241; 0.0072 0.2529 0.2780; 0.9934 0.2609 0.7781; 0.0099 0.5092 0.0099; 0.0114 0.4960 0.5223; 0.9939 0.7489 0.2674; 0.9900 0.7617 0.7739; 0.2425 0.9964 0.2788; 0.2423 0.9989 0.7757; 0.2588 0.2542 0.0201; 0.2625 0.2545 0.5235; 0.2453 0.5002 0.7717; 0.2536 0.7635 0.0253; 0.2608 0.7560 0.5269; 0.5080 0.9933 0.0327; 0.5123 0.9960 0.5289; 0.4954 0.2533 0.2786; 0.4909 0.2596 0.7768; 0.5104 0.4929 0.0304; 0.5104 0.4950 0.5277; 0.4876 0.7528 0.2768; 0.4867 0.7565 0.7806; 0.7436 0.9886 0.2846; 0.7401 0.9871 0.7788; 0.7393 0.2328 0.0079; 0.7611 0.2483 0.5239; 0.7369 0.5071 0.2823; 0.7400 0.4947 0.7748; 0.7499 0.7476 0.0238; 0.7638 0.7543 0.5291", "O": "0.1626 0.1312 0.1384; 0.0904 0.1044 0.3745; 0.1760 0.1038 0.6164; 0.1012 0.1261 0.8690; 0.0887 0.3803 0.1438; 0.1413 0.3611 0.4051; 0.1064 0.3683 0.6526; 0.1466 0.3773 0.9004; 0.1391 0.6340 0.1180; 0.0811 0.6155 0.3795; 0.1708 0.6046 0.6160; 0.0864 0.6126 0.8615; 0.1078 0.8767 0.1592; 0.1502 0.8686 0.4038; 0.1059 0.8679 0.6509; 0.1403 0.8719 0.8971; 0.4178 0.1363 0.1295; 0.3406 0.1462 0.3741; 0.4231 0.1412 0.6276; 0.3437 0.1453 0.8763; 0.3695 0.3747 0.1392; 0.4020 0.3832 0.3996; 0.3581 0.3831 0.6474; 0.3943 0.3943 0.8922; 0.4025 0.6362 0.1248; 0.3448 0.6536 0.3820; 0.4197 0.6388 0.6299; 0.3295 0.6530 0.8707; 0.3557 0.8838 0.1501; 0.3992 0.8939 0.3974; 0.3584 0.8844 0.6513; 0.3911 0.8918 0.9004; 0.6676 0.0945 0.1287; 0.5933 0.1100 0.3806; 0.6733 0.1071 0.6293; 0.5967 0.1193 0.8881; 0.6258 0.3611 0.1460; 0.6490 0.3656 0.3995; 0.6065 0.3642 0.6478; 0.6383 0.3689 0.8945; 0.6508 0.6104 0.1300; 0.5869 0.6055 0.3742; 0.6706 0.6068 0.6244; 0.5863 0.6128 0.8801; 0.6016 0.8600 0.1492; 0.6457 0.8622 0.4013; 0.6074 0.8644 0.6518; 0.6370 0.8658 0.9012; 0.8954 0.1907 0.1288; 0.8446 0.1314 0.3844; 0.9261 0.1488 0.6259; 0.8450 0.1283 0.8759; 0.8944 0.3899 0.3748; 0.8559 0.3885 0.6443; 0.8859 0.3768 0.9114; 0.8918 0.6051 0.1389; 0.8328 0.6457 0.3779; 0.9204 0.6463 0.6220; 0.8402 0.6305 0.8813; 0.8492 0.8697 0.1528; 0.9000 0.8803 0.3991; 0.8578 0.8899 0.6487; 0.8806 0.8725 0.8974"}}, "run_times": ["tighter r²SCAN+rVV10 relaxations of the phases in our DFT code, 6 runs (95 atoms): 42 to 187 s each on 8 vCPUs (AMD EPYC, Intel Xeon).", "one route's r²SCAN+rVV10 relaxations and elastic bands in our DFT code, with starts and steps from PET-MAD, 3 runs (95 atoms): 1,055 to 1,133 s each on 8 vCPUs (AMD EPYC, Intel Xeon).", "a search for paths with PET-MAD, and its r²SCAN+rVV10 saddles in our DFT code, 2 runs (95 atoms): 1,135 to 1,251 s each on 16 vCPUs (Intel Xeon).", "r²SCAN+rVV10 single points in our DFT code, with a search for lower electronic states and Bader charges (95 atoms): 1,244 s on 8 vCPUs (AMD EPYC).", "the phases, bands and saddle relaxed again in r²SCAN, in our DFT code, with steps from PET-MAD (95 atoms): 1,926 s on 8 vCPUs (Intel Xeon).", "tighter r²SCAN relaxations of the phases in our DFT code (95 atoms): 929 s on 8 vCPUs (Intel Xeon).", "r²SCAN single points in our DFT code, with a search for lower electronic states (95 atoms): 572 s on 8 vCPUs (AMD EPYC).", "the phases, bands and saddle relaxed again in PBEsol, in our DFT code, with steps from PET-MAD (95 atoms): 1,243 s on 8 vCPUs (Intel Xeon).", "tighter PBEsol relaxations of the phases in our DFT code (95 atoms): 353 s on 8 vCPUs (Intel Xeon).", "PBEsol single points in our DFT code, with a search for lower electronic states (95 atoms): 805 s on 8 vCPUs (AMD EPYC 9755).", "the phases, bands and saddle relaxed again in LDA, in our DFT code, with steps from PET-MAD (95 atoms): 1,882 s on 8 vCPUs (Intel Xeon).", "tighter LDA relaxations of the phases in our DFT code (95 atoms): 210 s on 8 vCPUs (Intel Xeon).", "LDA single points in our DFT code, with a search for lower electronic states (95 atoms): 789 s on 8 vCPUs (Intel Xeon).", "HSE06 single points in our DFT code, with a search for lower electronic states (95 atoms): 3,688 s on 16 vCPUs (Intel Xeon).", "r²SCAN+rVV10 single points in our DFT code, with a search for lower electronic states and Berry phases (95 atoms): 2,150 s on 8 vCPUs (Intel Xeon).", "r²SCAN single points in our DFT code, with a search for lower electronic states and Berry phases (95 atoms): 2,596 s on 8 vCPUs (Intel Xeon).", "PBEsol single points in our DFT code, with a search for lower electronic states and Berry phases (95 atoms): 1,639 s on 8 vCPUs (Intel Xeon).", "LDA single points in our DFT code, with a search for lower electronic states and Berry phases (95 atoms): 2,271 s on 8 vCPUs (Intel Xeon)."]}